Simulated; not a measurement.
{"formula": "CsBaAsS4", "space_group": "Pnma", "property": "refractive index and optical absorption", "method": {"name": "r²SCAN+rVV10 by independent particles, moved to HSE06's gap, without excitons, local fields, phonons or spin–orbit coupling", "program": "dft", "known_error": "In our tests on 54 crystals with direct gaps over 1.2 eV, it missed the refractive index measured below the gap by 3% on average, while Abbe numbers were about a quarter too high, and absorption near the edge was often only half the measured."}, "notes": ["The onsets share the error of HSE06's gap. In our tests on 150 semiconductors to which it gave 1 to 4 eV, HSE06 missed the measured gap by 0.3 eV on average, and was up to about 1 eV too narrow in ionic ones.", "The remaining notes are on the crystal's structure and ground state.", "The gap in r²SCAN+rVV10 is typically 20 to 30% too narrow, by our tests."], "structure": {"cell": {"a": 11.857, "b": 6.909, "c": 10.041}, "sites": [["Cs", "4c", 0.0708, 0.25, 0.1327], ["Ba", "4c", 0.1521, 0.25, 0.6015], ["As", "4c", 0.329, 0.25, 0.8836], ["S", "4c", 0.4217, 0.25, 0.0693], ["S", "4c", 0.437, 0.25, 0.7094], ["S", "8d", 0.2249, 0.5063, 0.8693]], "relaxed_in": "r²SCAN+rVV10", "starting_structure": "a measured one from the Crystallography Open Database"}, "values": {"refractive_index_at_long_wavelengths": 2.12, "electronic_permittivity": 4.48, "refractive_index_at_589_nm": 2.2, "refractive_index_at_589_nm_by_polarisation": {"along a": 2.16, "along b": 2.24, "along c": 2.2}, "birefringence_at_long_wavelengths": 0.051, "birefringence_at_589_nm": 0.079, "abbe_number": 17, "onset_of_direct_absorption_at_1_per_μm_eV": 3.17, "onset_above_band_gap_eV": 0.42, "onset_of_direct_absorption_at_10_per_μm_eV": 4.0, "direct_absorption_at_589_nm_per_μm": 0, "efficiency_of_an_ideal_solar_cell_0.5_μm_thick_by_direct_absorption_percent": 3.2}, "ground_state": {"method": "r²SCAN+rVV10", "program": "dft", "energy_above_hull_meV_per_atom": 0, "magnetic_order": "none"}, "notes_on_the_results": {"notes": ["Every transition is moved up by 0.77 eV, which makes the least direct gap 2.76 eV, as in HSE06. That is also its band gap.", "The transition across r²SCAN+rVV10's least direct gap, at Γ, is weak: its Kane energy 2|p|²/m is 0.03 eV, as a mean over polarisations (0.00 along a, 0.08 along b and 0.00 along c). The first transition at that point whose mean Kane energy is 1 eV or more lies 0.53 eV higher.", "Direct absorption that is under 1 per μm, but can still matter in a thick piece, begins at the least direct gap of 2.76 eV.", "Some polarisation reaches 1 per μm at 3.06 eV, and at 3.57 eV all of them do, a spread of 0.51 eV. By axis, it is first reached at 3.57 eV along a, 3.06 eV along b and 3.52 eV along c.", "Up to 10 eV, the mean ε₂, smoothed, has peaks of 1.7 at 4.4 eV, 8.5 at 7.7 eV and 5.3 at 9.0 eV.", "Sunlight (AM1.5G) offers 3.5 mA/cm² above the band gap of 2.75 eV, of which a film 500 nm thick on a mirror, with no reflection at its front, absorbs 1.5. With only the radiative loss of a perfect absorber with that gap, a film's efficiency would be 3.2%."]}, "run_times": {"this_property": ["HSE06 single point with band energies (28 atoms, 12 k-points, bands at 6 k-points): 47 s on 32 vCPUs (AMD EPYC).", "r²SCAN+rVV10 single point with independent-particle optics, 2 runs (28 atoms, 24 k-points): 29 s (1 k-point for the optics, 72 empty bands) and 9.6 min (164 empty bands) on 16 vCPUs (AMD EPYC).", "Together these used 3.1 vCPU-hours."]}}